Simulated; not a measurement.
{"formula": "SrGa4O7", "space_group": "C2/c", "property": "barrier to an ion's migration", "of": {"ion": "Sr", "charge": 2, "mechanism": "vacancy", "path": "the easiest"}, "method": {"name": "r²SCAN in a supercell, on paths from nudged elastic bands in the learned potential PET-MAD", "program": "The DFT code, with UPET 0.3.1 and ASE 3.30 for the paths", "known_error": "For doubly charged ions in crystals without moments we have compared only four barriers with measurements, which plain r²SCAN missed by 0.1 to 0.3 eV, three of them too low; the highest of those barriers is about 2.7 eV."}, "notes": ["The barrier is the least energy, above the lowest form of one isolated vacancy, at which the hops that were found join into an endless path. The energy to make the vacancy, its binding to other defects, and zero-point motion are left out.", "The supercell has 48 atoms and repeats every 8.9 Å, with the crystal's lattice held. The vacancy is made by removing Sr²⁺, against a uniform background charge, so no polaron goes with it.", "The potential's own values and the size corrections come from structures that the learned potential PET-MAD relaxed and DFT didn't. The potential was trained on r²SCAN, and has no notion of charge.", "Each energy has its own size correction, for the strain between the defect and its periodic copies, which the potential finds in a cell of 288 atoms. By a sum over point charges, the charge's interaction with its copies makes the barrier too high by about 1.4 eV divided by the static permittivity, which wasn't calculated.", "The search follows a limited number of forms and hops, and can miss a lower path.", "Fixed settings of the search for hops, unless a run says otherwise: BFGS relaxes the defect's forms to 0.015 eV/Å or for 150 steps, whichever comes first. A band starts with 5 to 9 images between its ends, and has springs of 1 eV/Å² and the improved tangent. FIRE moves it to 0.3 eV/Å or for 25 steps, and then, with its top image climbing and looser limits for the others, to 0.04 eV/Å or for 80 steps. A band that passes a resting place is split there. A top image that hasn't settled is then moved on its own, by BFGS. A hop is given up if its ends relax to other places, if over 0.12 eV/Å is left on its top image, or if an atom jumps over 2.2 Å between images. In a larger cell BFGS relaxes each form and saddle to 0.01 eV/Å or for 110 steps, with a saddle kept from moving along its band. Any band still running 120 minutes into the search is stopped, and so is any relaxation at 180 minutes.", "Fixed settings of DFT's correction of a hop: it takes up to 10 quasi-Newton steps, which start from the potential's force constants and move no atom over 0.2 Å. They end once the next is predicted to change the energy by under 0.02 eV, or 0.06 after the last that is allowed, and that change is added. A saddle whose first forces reach 0.15 eV/Å (rms) is also tested by a step off it, if any step is left.", "The remaining notes are on the crystal's structure and ground state.", "The gap in r²SCAN is typically 20 to 30% too narrow, by our tests."], "caution": "Some of these results are doubtful; see the notes after them.", "values": {"barrier_eV": 3.44, "path_crosses_the_crystal": "along c", "hops_calculated_in_DFT": [{"between": "two Sr sites", "length_Å": 4.47, "direction": "in the bc plane", "saddle_above_the_lowest_form_eV": 3.44}], "neighbours_of_the_moving_ion": {"at_the_limiting_saddle": "4 O at 2.31 to 2.59 Å and 4 Ga at 2.89 to 3.21 Å", "nearest_other_atom_there": "O at 3.17 Å", "nearest_O_there_had_they_not_moved": "1.55 to 2.88 Å", "nearest_O_when_it_is_on_its_lattice_site": "5 at 2.49 to 2.57 Å"}, "size_correction_in_the_barrier_eV": 0.25, "by_the_learned_potential_alone": {"barrier_eV": 3.19, "energies_along_the_limiting_hop_without_size_correction_eV": [0.01, 0.35, 1.15, 1.98, 2.65, 2.94, 2.6, 1.94, 1.11, 0.33, 0.0], "limiting_hop_bows_by_Å": 0.2}}, "structure": {"cell": {"a": 13.488, "b": 9.215, "c": 5.713, "beta": 105.82}, "sites": [["Sr", "4e", 0, 0.1867, 0.25], ["Ga", "8f", 0.1195, 0.4396, 0.7596], ["Ga", "8f", 0.1684, 0.0881, 0.797], ["O", "4e", 0, 0.4651, 0.25], ["O", "8f", 0.1162, 0.0455, 0.0528], ["O", "8f", 0.1205, 0.2576, 0.6466], ["O", "8f", 0.1887, 0.4375, 0.0947]], "relaxed_in": "r²SCAN", "starting_structure": "a measured one from the Crystallography Open Database"}, "ground_state": {"method": "r²SCAN", "program": "dft", "energy_above_hull_meV_per_atom": 4, "magnetic_order": "none"}, "notes_on_the_results": {"notes": ["On the potential's vacancy and saddle, r²SCAN found forces of 0.60 eV/Å (rms). Relaxing them in r²SCAN moved atoms by up to 0.14 Å. That took 2 steps for the vacancy and 2 steps for the saddle.", "No barrier is given for all three directions, since Sr's sites don't join up in all three directions by hops of up to 6.3 Å, the longest that the search follows in so small a supercell.", "The potential's own barrier is rough, as any over 3 eV is, since a potential learns few cells that are so squeezed.", "In the supercell the potential has 2.94 eV for the saddle that limits its own easiest path, and on the same structures, with no atom moved, a second potential, PET-OMat, has 2.65 eV."]}, "run_times": {"this_property": ["The learned potential PET-MAD, relaxations and nudged elastic bands for a vacancy's hops (47 atoms, at least 2 paths, minima and saddles relaxed again with 287 atoms): 3.4 min on 16 vCPUs (AMD EPYC).", "The learned potential PET-MAD, finite-difference Hessian to precondition DFT's steps, 2 runs (47 atoms): 49 to 55 s each on 4 vCPUs (AMD EPYC).", "r²SCAN single point, 7 runs (47 atoms, 1 k-point, charged cell): 9 to 12 s each on 4 vCPUs (AMD EPYC), summing to 72 s.", "Together these used 66 vCPU-minutes."]}}